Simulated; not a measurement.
{"formula": "Sc2CrTeO8", "space_group": "Cmmm", "property": "dielectric response", "method": {"name": "r²SCAN finite displacements for the vibrations and the Born charges, by forces and Berry phases, and HSE06 perturbation theory for the electronic permittivity, at 0 K, in its magnetic order", "program": "dft", "known_error": "In our tests of this method on magnetic insulators in which HSE06 gave a value, most of them with a U, the electronic permittivity was typically 5% from the measured one (12 crystals, whose mean errors reached 10%), and the static one typically 7% (15, many measured at room temperature, whose mean errors reached 21%)."}, "notes": ["Perturbation theory here doesn't take r²SCAN with spin, so the electronic permittivity is HSE06's, on the same structure.", "The indices and the reflectance, at normal incidence, hold well below the gap and above the vibrations, and the polarisability is by Clausius and Mossotti's relation. A single permittivity is a mean over directions, and the single index and the reflectance follow from the mean electronic permittivity. The principal indices are listed lowest first, and the birefringence is their spread.", "Tensors have x along a and y in the plane of a and b, and a Born tensor is that of the atom at its site's listed position, with a row for each direction of the field. An element's sites are numbered in the structure's order.", "The listed frequencies are harmonic, at Γ and transverse, with each degenerate set given once. Stability away from Γ wasn't calculated.", "The values leave out spin–orbit coupling.", "The remaining notes are on the crystal's structure and ground state.", "r²SCAN can choose the wrong magnetic order, or give one to a crystal that really has none."], "caution": "Some of these results are doubtful; see the notes after them.", "structure": {"cell": {"a": 6.495, "b": 6.762, "c": 6.156}, "sites": [["Sc", "4k", 0, 0, 0.2443], ["Cr", "2b", 0.5, 0, 0], ["Te", "2c", 0.5, 0, 0.5], ["O", "4g", 0.2166, 0, 0], ["O", "4h", 0.2075, 0, 0.5], ["O", "8n", 0, 0.316, 0.2559]], "relaxed_in": "r²SCAN", "starting_structure": "a calculated one from the Alexandria database"}, "values": {"static_permittivity": 21.9, "electronic_permittivity": 4.85, "ionic_permittivity": 17.1, "refractive_index": 2.2, "principal_refractive_indices": [1.949, 2.227, 2.406], "birefringence": 0.458, "reflectance_below_the_gap": 0.141, "electronic_polarisability_Å3_per_formula_unit": 18.1, "static_permittivity_tensor": [[30.4, 0, 0], [0, 14.8, 0], [0, 0, 20.5]], "electronic_permittivity_tensor": [[5.79, 0, 0], [0, 3.8, 0], [0, 0, 4.96]], "born_charges_e": [{"site": "Sc", "mean": 4.63, "tensor": [[5.42, 0, 0], [0, 4.31, 0], [0, 0, 4.17]]}, {"site": "Cr", "mean": 4.97, "tensor": [[6.8, 0, 0], [0, 2.88, 0], [0, 0, 5.22]]}, {"site": "Te", "mean": 5.63, "tensor": [[5.7, 0, 0], [0, 4.01, 0], [0, 0, 7.17]]}, {"site": "O1", "mean": -2.97, "tensor": [[-5.65, 0, 0], [0, -1.13, 0], [0, 0, -2.13]]}, {"site": "O2", "mean": -2.5, "tensor": [[-3.61, 0, 0], [0, -1.28, 0], [0, 0, -2.62]]}, {"site": "O3", "mean": -2.23, "tensor": [[-1.21, 0, 0], [0, -2.67, 0.08], [0, 0.32, -2.81]]}], "infrared_active_frequencies_cm-1": [188, 195, 251, 265, 270, 277, 328, 334, 388, 444, 453, 461, 472, 582, 589, 676, 697], "permittivity_that_each_adds": [0.0, 0.39, 2.93, 0.04, 3.75, 1.98, 0.03, 3.37, 1.31, 0.32, 0.15, 1.88, 0.09, 0.51, 0.0, 0.3, 0.03], "other_optical_frequencies_cm-1": [122, 166, 201, 281, 302, 327, 335, 402, 416, 448, 495, 537, 542, 653, 681, 787], "highest_polar_longitudinal_frequency_cm-1": 869}, "ground_state": {"method": "r²SCAN", "program": "dft", "energy_above_hull_meV_per_atom": 76, "magnetic_order": "antiferromagnetic"}, "notes_on_the_results": {"notes": ["Of the 17.1 that the ions add to the mean permittivity, 3.75 comes from the vibration at 270 cm⁻¹ (kinetic energy 44% Sc, 27% O, 16% Cr and 14% Te), 3.37 from that at 334 cm⁻¹ (46% O, 41% Cr and 11% Sc) and 2.93 from that at 251 cm⁻¹ (54% O and 46% Sc). The lowest vibration that adds 0.1 or more is at 195 cm⁻¹ (47% Sc, 26% Te, 17% Cr and 10% O), and adds 0.39. The polar vibrations' mean frequency, weighted by what each adds and taken over inverse squares, is 302 cm⁻¹.", "The lowest optical vibration's kinetic energy is 100% O, and the highest one's 100% O.", "Where the gap without exact exchange is narrow or closed, as it is here, HSE06's electronic permittivity can be far off.", "The structure's symmetry forbids piezoelectricity.", "For comparison, the crystal was relaxed again and calculated wholly in PBEsol, with a U of 2.8 eV on Cr. Its volume there is 0.3% smaller. Its gap on the k-mesh is then 0.66 eV. That gives a mean electronic permittivity of 6.27 and a static one of 23.9, with the lowest vibration at 114 cm⁻¹. That relaxation, and any run in PBEsol with phonons or Berry phases, count in this record's times, but not in its values.", "The remaining notes are on the crystal's structure and ground state.", "Without a U, the gap in r²SCAN of a compound with moments on an open d shell can be several times too narrow."]}, "run_times": {"this_property": ["r²SCAN finite-difference Γ-point phonons with their ground state (24 atoms, 147 k-points, spin-polarised): 7.1 min on 16 vCPUs (AMD EPYC).", "r²SCAN single point with Berry-phase polarisation, 18 runs (24 atoms, 6×6×6 k-mesh, spin-polarised): 15 to 96 s each on 16 vCPUs (AMD EPYC), summing to 17 min.", "HSE06 single point (24 atoms, 32 k-points, spin-polarised): 32 s on 16 vCPUs (AMD EPYC).", "HSE06 DFPT permittivity and Born charges with their ground state (24 atoms, 32 k-points, further k-points of its own for the field's response, spin-polarised): 4.1 min on 32 vCPUs (AMD EPYC).", "PBEsol+U single point, 4 runs (24 atoms, spin-polarised): from 9 s (3×3×3 k-mesh, light settings) to 13 s (32 k-points) on 4 vCPUs (AMD EPYC), summing to 43 s.", "PBEsol+U single point, 2 runs (24 atoms, spin-polarised): 7 s (147 k-points) and 12 s (192 k-points) on 16 vCPUs (AMD EPYC).", "PBEsol+U search for the lowest filling of the orbitals, 2 runs (24 atoms, 16 k-points, spin-polarised, light settings): 12 to 61 s each on 4 vCPUs (AMD EPYC).", "PBEsol+U relaxation (24 atoms, 72 k-points, spin-polarised, 5 steps): 12 s on 16 vCPUs (AMD EPYC).", "PBEsol+U single point with band energies, 2 runs (24 atoms, 147 k-points, spin-polarised): 14 s (bands at 34 k-points) and 22 s (bands at 97 k-points) on 16 vCPUs (AMD EPYC).", "PBEsol+U DFPT Γ-point phonons, permittivity and Born charges with their ground state (24 atoms, 147 k-points, further k-points of its own for the field's response, spin-polarised): 4.1 min on 16 vCPUs (AMD EPYC).", "Together these used 10 vCPU-hours."]}}